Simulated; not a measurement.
{"formula": "Mg8NiIn2", "space_group": "Immm", "property": "Bader charges", "method": {"name": "r²SCAN, with Bader's analysis of the density", "program": "our DFT code", "known_error": "In our tests on over 100 crystals, our DFT code's and VASP's mean charges of an element differed by 0.01 e in the median, and by about 0.3 e at most, in perchlorates, where our DFT code's match a calculation with all the electrons."}, "notes": ["A Bader charge is not an oxidation state: in a salt it's usually smaller, and in an alloy it also counts how the atoms share the space.", "Our own script averages the atoms' charges, and gives any maximum of the density on a bond between two like atoms of a non-metal or metalloid to those atoms.", "Electrons between the atoms, as in an electride, count as an atom's unless the density has a maximum there."], "structure": {"cell": {"a": 4.84, "b": 6.643, "c": 14.352}, "sites": [["Mg", "4g", 0, 0.229, 0], ["Mg", "4i", 0, 0, 0.1832], ["Mg", "8l", 0, 0.2441, 0.3703], ["Ni", "2b", 0, 0.5, 0.5], ["In", "4j", 0.5, 0, 0.3197]], "relaxed_in": "r²SCAN", "starting_structure": "a calculated one from the Alexandria database"}, "values": {"mean_charges_e": {"Mg": 1.38, "Ni": -4.84, "In": -3.1}, "mean_basin_volumes_Å3": {"Mg": 8.5, "Ni": 55.9, "In": 53.5}}, "ground_state": {"method": "r²SCAN", "program": "our DFT code", "energy_above_hull_meV_per_atom": 24, "magnetic_order": "none"}, "run_times": {"this_property": ["Our DFT code, r²SCAN single point with Bader charges (11 atoms, 432 k-points): 18 s on 16 vCPUs (AMD EPYC)."]}}